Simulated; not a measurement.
{"formula": "NaCu5O2(SeO3)2Cl3", "space_group": "Pnma", "property": "Bader charges", "method": {"name": "r²SCAN+U (U = 3 eV on Cu), with Bader's analysis of the density", "program": "our DFT code", "known_error": "In our tests on over 100 crystals, our DFT code's and VASP's mean charges of an element differed by 0.01 e in the median, and by about 0.3 e at most, in perchlorates, where our DFT code's match a calculation with all the electrons."}, "notes": ["Sites are numbered by element in the order of the structure's list, and are given only where an element's atoms differ by 0.05 e or more.", "A Bader charge is not an oxidation state: in a salt it's usually smaller, and in an alloy it also counts how the atoms share the space.", "Our own script averages the atoms' charges, and gives any maximum of the density on a bond between two like atoms of a non-metal or metalloid to those atoms.", "The remaining notes are on the crystal's structure and ground state.", "In our tests on ten oxides and oxychlorides of divalent Cu, the gap in r²SCAN with a U missed measured ones by 0.4 eV on average, and was from 1.0 too narrow to 0.4 too wide.", "r²SCAN+U can choose the wrong magnetic order, or give one to a crystal that really has none."], "structure": {"cell": {"a": 17.76, "b": 6.447, "c": 10.511}, "sites": [["Na", "4c", 0.094, 0.25, 0.2308], ["Cu", "4c", 0.2809, 0.25, 0.7229], ["Cu", "4c", 0.3663, 0.25, 0.0019], ["Cu", "4c", 0.4008, 0.25, 0.5007], ["Cu", "8d", 0.2375, 0.501, 0.9698], ["Se", "4c", 0.0694, 0.25, 0.9214], ["Se", "4c", 0.1146, 0.25, 0.5833], ["Cl", "4c", 0.2458, 0.25, 0.2236], ["Cl", "4c", 0.4119, 0.25, 0.7471], ["Cl", "4c", 0.4642, 0.25, 0.1334], ["O", "4c", 0.006, 0.25, 0.0435], ["O", "4c", 0.17, 0.25, 0.7123], ["O", "4c", 0.2726, 0.25, 0.9025], ["O", "4c", 0.2956, 0.25, 0.5435], ["O", "8d", 0.1252, 0.0497, 0.9743], ["O", "8d", 0.1511, 0.053, 0.4894]], "relaxed_in": "r²SCAN+U (U = 3 eV on Cu)", "starting_structure": "a calculated one from the Materials Project"}, "values": {"mean_charges_e": {"Na": 0.9, "Cu": 1.21, "Se": 2.09, "Cl": -0.71, "O": -1.12}, "charges_of_unlike_sites_e": {"Cu1": 1.17, "Cu2": 1.18, "Cu3": 1.24, "Cu4": 1.23, "Cl1": -0.78, "Cl2": -0.67, "Cl3": -0.69}, "mean_basin_volumes_Å3": {"Na": 10.1, "Cu": 10.9, "Se": 16.2, "Cl": 32.3, "O": 13.4}}, "ground_state": {"method": "r²SCAN+U", "program": "our DFT code", "energy_above_hull_meV_per_atom": 10, "magnetic_order": "antiferromagnetic"}, "run_times": {"this_property": ["Our DFT code, r²SCAN+U single point with Bader charges (76 atoms, 36 k-points, spin-polarised): 7.9 min on 16 vCPUs (Intel Xeon)."]}}